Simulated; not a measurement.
{"formula": "NaTlCrO4", "space_group": "P2_1/m", "property": "refractive index and optical absorption", "method": {"name": "r²SCAN by independent particles, moved to HSE06's gap, without excitons, local fields, phonons or spin–orbit coupling", "program": "dft", "known_error": "In our tests on 54 crystals with direct gaps over 1.2 eV, it missed the refractive index measured below the gap by 3% on average, while Abbe numbers were about a quarter too high, and absorption near the edge was often only half the measured."}, "notes": ["If p, d or f levels of Tl form a band edge, spin–orbit coupling mixes them, which can brighten a weak or forbidden transition, though not one that parity forbids, and can shrink the spread between polarisations.", "The chromate ion also absorbs light below this gap, by an excitation within the ion, so the gap is no edge of absorption. The onsets and the Abbe number are then too high, and the index too low.", "The onsets share the error of HSE06's gap. We have no test on chromates, and in our tests on 35 oxides of other early transition metals with wide gaps, HSE06 lay 1.0 eV above the measured edge of absorption on average.", "Coordinates of k are in the reciprocal axes of the conventional cell.", "The remaining notes are on the crystal's structure and ground state.", "In a chromate or an alkali metal's vanadate, the gap in r²SCAN can be too wide, as four were by 15 to 23% in our tests."], "values": {"refractive_index_at_long_wavelengths": 2.02, "electronic_permittivity": 4.08, "refractive_index_at_589_nm": 2.11, "refractive_index_at_589_nm_by_polarisation": {"at 9° from a": 2.06, "along b": 2.11, "nearly perpendicular to the ab plane": 2.15}, "birefringence_at_long_wavelengths": 0.068, "birefringence_at_589_nm": 0.083, "abbe_number": 16, "onset_of_direct_absorption_at_1_per_μm_eV": 3.98, "onset_above_band_gap_eV": 0.17, "onset_of_direct_absorption_at_10_per_μm_eV": 4.2, "direct_absorption_at_589_nm_per_μm": 0, "efficiency_of_an_ideal_solar_cell_0.5_μm_thick_by_direct_absorption_percent": 0.0}, "structure": {"cell": {"a": 5.9, "b": 5.778, "c": 7.219, "beta": 106.18}, "sites": [["Na", "2e", 0.2104, 0.25, 0.0603], ["Tl", "2e", 0.2829, 0.25, 0.5822], ["Cr", "2e", 0.7445, 0.25, 0.1557], ["O", "2e", 0.5802, 0.25, 0.3063], ["O", "2e", 0.5739, 0.25, 0.9345], ["O", "4f", 0.0829, 0.5204, 0.8066]], "relaxed_in": "r²SCAN", "starting_structure": "a calculated one from the Alexandria database"}, "ground_state": {"method": "r²SCAN", "program": "dft", "energy_above_hull_meV_per_atom": 28, "magnetic_order": "none"}, "notes_on_the_results": {"notes": ["Every transition is moved up by 0.89 eV, which makes the least direct gap 3.98 eV, as in HSE06. The band gap in HSE06 is 3.80 eV, and without phonons nothing is absorbed between the two.", "The transition across r²SCAN's least direct gap, at the zone-boundary point k = (0.5, 0, −0.5), is weak: its Kane energy 2|p|²/m is 0.51 eV, as a mean over polarisations. The first transition at that point whose mean Kane energy is 1 eV or more lies 1.42 eV higher.", "Some polarisation reaches 1 per μm at 3.98 eV, and at 4.13 eV all of them do, a spread of 0.16 eV. The first polarisation lies along b and the last at 42° from a, 90° apart.", "Up to 11 eV, the mean ε₂, smoothed by 0.1 eV, has peaks of 7.1 at 4.6 eV, 7.6 at 6.3 eV, 7.0 at 7.6 eV and 4.0 at 9.3 eV."]}, "run_times": {"this_property": ["HSE06 single point with band energies (14 atoms, 40 k-points, bands at 5 k-points): 24 s on 16 vCPUs (Intel Xeon).", "r²SCAN single point with independent-particle optics (14 atoms, 72 k-points, 36-point k-mesh for the optics, 119 bands, k·p interpolation between the k-points): 65 s on 4 vCPUs (Intel Xeon).", "r²SCAN single point with independent-particle optics (14 atoms, 72 k-points, 1 k-point for the optics, 34 empty bands): 26 s on 4 vCPUs (Intel Xeon).", "Together these used 12 vCPU-minutes."]}}